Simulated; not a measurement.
{"formula": "Cu2MnBr8", "space_group": "P-1", "property": "effective masses", "method": {"name": "r²SCAN+U+rVV10 without spin–orbit coupling or phonons, as the bare bands' conductivity masses, averaged over each edge's carriers at 300 K", "program": "The DFT code and BoltzTraP2 26.3.1"}, "notes": ["A carrier's mass is the harmonic mean over directions.", "The distance to the next band is the least at one k-point, among the states within 0.1 eV of the edge.", "The moments are held in their order, which a real crystal may have lost at 300 K. Another order, even of nearly the same energy, can halve or double a heavy mass.", "These masses can depend strongly on the U, and with the same U two codes differed by a quarter in one of our tests. Real carriers in such a crystal may hop as small polarons, which are left out.", "The remaining notes are on the crystal's structure and ground state.", "r²SCAN binds monovalent Cu in halides too weakly against divalent Cu and the metal, by 0.3 to 0.5 eV for each Cu atom in our tests against measurement. So it makes the real CuCl, CuBr and CuI unstable, and halides with less Cu too stable.", "r²SCAN+U+rVV10 can choose the wrong magnetic order, or give one to a crystal that really has none."], "caution": "Some of these results are doubtful; see the notes after them.", "values": {"electron_mass_mₑ": 4.4, "electron_masses_by_direction_mₑ": {"at 19° from [1−11]": 2.6, "at 16° from the normal to the ab plane": 3.8, "at 21° from [110]": 29}, "electron_mass_within_layers_mₑ": 3.6, "electron_density_of_states_mass_mₑ": 4.8, "effective_density_of_conduction_states_at_300_K_per_cm3": 2.6e+20, "distance_to_the_next_conduction_band_of_its_spin_eV": 0.02, "hole_mass_mₑ": 2.8, "hole_masses_by_direction_mₑ": {"at 19° from [1−10]": 1.1, "at 16° from the normal to the ab plane": 12, "at 19° from [110]": 16}, "hole_mass_within_layers_mₑ": 2.1, "hole_density_of_states_mass_mₑ": 7.0, "effective_density_of_valence_states_at_300_K_per_cm3": 4.6e+20, "distance_to_the_next_valence_band_of_its_spin_eV": 0.01}, "structure": {"cell": {"a": 6.46, "b": 7.126, "c": 7.22, "alpha": 82.47, "beta": 65.81, "gamma": 89.12}, "sites": [["Cu", "2i", 0.4363, 0.7677, 0.117], ["Mn", "1a", 0, 0, 0], ["Br", "2i", 0.0472, 0.8151, 0.3268], ["Br", "2i", 0.1862, 0.3252, 0.0446], ["Br", "2i", 0.3545, 0.5827, 0.4596], ["Br", "2i", 0.4167, 0.8948, 0.7959]], "relaxed_in": "r²SCAN+U+rVV10 (U = 1.7 eV on Mn)", "starting_structure": "a calculated one from the Alexandria database"}, "ground_state": {"method": "r²SCAN+U+rVV10", "program": "dft", "energy_above_hull_meV_per_atom": 67, "magnetic_order": "antiferromagnetic"}, "notes_on_the_results": {"notes": ["The gap of these bands, 0.59 eV, is well under HSE06's, 1.54, but HSE06 can overstate the gaps of such compounds, so either may be the nearer.", "The real crystal may be a metal, without these band edges.", "The magnetic cell is twice as large as the crystal's primitive cell. That folds the bands, so the next band can be the same one, brought from another wavevector.", "The remaining notes are on the crystal's structure and ground state.", "The crystal's relaxation began in space group C2/m with 11 atoms in the primitive cell, and didn't keep that symmetry.", "The crystal has moments on Cu, which has no U, and in our tests on such compounds the gap in r²SCAN+U+rVV10 was typically a third of HSE06's."], "on_the_method": {"known_error": "We have no test on magnets or on bands as narrow as its electrons', whose masses depend strongly on the functional and the U, and whose real carriers often hop as small polarons."}}, "run_times": {"this_property": ["r²SCAN+U+rVV10 single point with band energies, 8 runs (22 atoms, 96 k-points, spin-polarised): from 81 s (bands at 160 k-points) to 5.5 min (bands at 283 k-points) on 16 vCPUs (Intel Xeon), summing to 21 min.", "BoltzTraP2, band interpolation and Boltzmann transport (22 atoms, 18 bands, 564 irreducible k-points): 10 s on 4 vCPUs (AMD EPYC).", "Together these used 5.6 vCPU-hours."]}}